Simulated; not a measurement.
{"formula": "CsRbC2", "space_group": "Pnma", "property": "elastic stiffness", "method": {"name": "r²SCAN, from the stresses under strains of about 1% with the atoms relaxed, at 0 K", "program": "dft", "known_error": "In our tests of r²SCAN on semiconductors and insulators without moments, the bulk modulus was typically 6% from the measured one (167 crystals), and the shear modulus 4%, mostly too high (57)."}, "notes": ["The constants are the independent ones, in Voigt's notation, with x along a and y in the plane of a and b.", "The first three moduli are a polycrystal's, as Hill's means of Reuss's and Voigt's bounds, and they give the sound speeds and the Debye temperature. The hydrostatic bulk modulus is a single crystal's, in the limit of zero pressure. The minimum conductivity is Cahill's estimate of what vibrations alone would carry in the same solid fully disordered, at high temperature, and isn't the crystal's.", "An elastically stable crystal can still have unstable vibrations.", "The remaining notes are on the crystal's structure and ground state.", "The gap in r²SCAN is typically 20 to 30% too narrow, by our tests."], "structure": {"cell": {"a": 8.257, "b": 5.997, "c": 9.51}, "sites": [["Cs", "4c", 0.0292, 0.25, 0.1761], ["Rb", "4c", 0.1387, 0.25, 0.5885], ["C", "8d", 0.2371, 0.6449, 0.3941]], "relaxed_in": "r²SCAN", "starting_structure": "a calculated one from the Materials Project"}, "values": {"bulk_modulus_GPa": 17.8, "shear_modulus_GPa": 6.7, "young_modulus_GPa": 17.8, "poisson_ratio": 0.33, "elastically_stable": true, "elastic_constants_GPa": {"C11": 22.3, "C12": 11.8, "C13": 12.8, "C22": 31.3, "C23": 15.6, "C33": 29.0, "C44": 5.9, "C55": 7.4, "C66": 6.3}, "density_g_per_cm3": 3.42, "hydrostatic_bulk_modulus_GPa": 17.5, "bulk_modulus_bounds_GPa": [17.5, 18.1], "shear_modulus_bounds_GPa": [6.6, 6.7], "universal_anisotropy_index": 0.14, "bulk_over_shear_modulus": 2.67, "young_moduli_along_x_y_z_GPa": [15.6, 21.5, 18.5], "linear_compressibilities_along_x_y_z_per_TPa": [29.5, 13.8, 14.0], "longitudinal_sound_speed_km_per_s": 2.79, "transverse_sound_speed_km_per_s": 1.4, "mean_sound_speed_km_per_s": 1.57, "debye_temperature_K": 151, "minimum_lattice_thermal_conductivity_W_per_m_K": 0.33}, "ground_state": {"method": "r²SCAN", "program": "dft", "energy_above_hull_meV_per_atom": 222, "magnetic_order": "none"}, "run_times": {"this_property": ["r²SCAN relaxation in a fixed cell for the elastic constants, 7 runs (16 atoms, 54 k-points): from 9 s to 22 s (both of those: 4 steps) on 16 vCPUs, summing to 1.7 min."]}}